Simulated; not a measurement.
{"material": "amorphous SiO₂/largely crystalline HfO₂ with an oxide layer of 75% La and 25% Lu", "family": "dipole layers between amorphous silica and largely crystalline hafnia", "design": {"dopant": "Lu", "codopant": "La", "share": 75}, "added_cations_1e14_per_cm2": {"La": 5.44, "Lu": 1.81}, "method": "Learned potentials made this structure. NEP89 quenched the two films, and PET-MAD relaxed them, and then, with every mass set to 25 u, melted the middle of the stack at 5000 K, held it at 3200 K for 4.5 ps, cooled it to 1400 K in 9 ps and then to 100 K, and relaxed it. r²SCAN at 500 eV (PAW, Γ point, dipole correction) then relaxed it for up to 12 steps, towards 0.12 eV/Å. Atoms tagged 0 stayed where the potentials put them, and those tagged 2 moved as one body. The undoped stacks' and crystalline oxides' values were calculated beforehand in the DFT code, with the same PAW files. A threshold shift is the vacuum step of a blank, which is the same stack with a layer of HfO₂, less this stack's.", "check_against_measurements": "This method missed its check: for six elements, differences between mean shifts were 0.32 V off, where 0.25 was allowed and predicting no change gives 0.44. That supports a large change's direction, and not its size. The other quantities are unchecked. No measured shift was compared for Lu.", "limits": "There is no silicon channel, gate metal or fixed charge, and the layer was put at the interface by hand. The potentials have no explicit long-range electrostatics. PET-MAD's energies favour large dipoles more than r²SCAN's do, so it probably exaggerates differences between layers. The slab's free faces can set its gap. The melt's height is fixed by an assumed volume for each oxide, which the added thickness mostly repeats.", "note": "This is one small glass. Its step scatters from glass to glass by 0.6 to 1.2 V, depending on the layer, so only the mean of many is a prediction. A state's shares are as the DFT code divides it among the atoms, and another division would give other shares.", "zero_of_the_shifts": "The blank only adds HfO₂ to HfO₂, which should shift nothing, yet its vacuum step lies 0.26 ± 0.05 V from that of the stack with no layer, for an unknown cause. So the zero of these shifts is unsure by about that much, and those from the blank were mostly more negative than the measured ones.", "threshold_shift_of_all_cells_V": {"mean": -0.518, "standard_error": 0.065, "cells": 128, "mean_from_the_stack_with_no_layer": -0.254}, "r2SCAN": {"vacuum_step_hafnia_less_silica_eV": 0.173, "slab_gap_eV": 3.779, "highest_filled_state_shares": {"O": 0.96, "Si": 0.0, "Hf": 0.04, "La": 0.0, "Lu": 0.0}, "lowest_empty_state_shares": {"O": 0.39, "Si": 0.05, "Hf": 0.15, "La": 0.39, "Lu": 0.02}, "threshold_shift_V": -1.875, "largest_force_left_eV_per_angstrom": 0.111, "dopants": {"La": {"effective_coordination_number": 5.54, "oxygen_bond_angstrom": 2.428, "share_of_its_oxygens_on_Si": 0.5, "share_of_its_oxygens_on_Hf": 0.61}, "Lu": {"effective_coordination_number": 5.68, "oxygen_bond_angstrom": 2.234, "share_of_its_oxygens_on_Si": 0.5, "share_of_its_oxygens_on_Hf": 0.58}}, "Si_O_Si_bridges": 39, "oxygens_on_one_Si": 18, "O_O_bonds": 0}, "structure_from_the_learned_potentials": {"cell_angstrom": [10.5, 10.5, 29.0], "elements": "O O O O O Si Si Si Si O Si Si O O O O O O O O Si Si O O Si Si O O O O Si O O Si Si O O Si O O Si Si Si Si O Si O O O O O O Si Si O O O Si O O O O O Si O O O O O Si O O Hf O Hf Hf Hf Hf O O O O O O O O O O O Hf O O O O O O O O O O O O O O Hf Hf Hf O O O O O Hf Hf Hf O O O O O Hf Hf Hf Hf Hf Hf O Hf O Hf Hf O O O O O Hf Hf O O Hf O O O O O O O La O O O La La O O La La La O Lu Lu O O", "tags": "01101001111001001110010101100011110000111111101110000111000000000011100122111121112121122122212112121221121221212121121212212222112211112122211211111111111111111111", "positions_angstrom": [[1.5, 6.109, 8.408], [10.069, 2.29, 11.733], [9.574, 3.452, 14.065], [9.453, 1.032, 5.081], [9.474, 1.709, 16.034], [4.208, 8.184, 6.086], [9.647, 2.476, 5.876], [8.426, 7.584, 14.879], [9.215, 3.273, 15.65], [3.339, 9.346, 9.881], [7.075, 4.679, 9.326], [3.072, 6.487, 8.275], [7.533, 4.379, 7.777], [8.533, 7.146, 11.825], [8.498, 3.562, 5.463], [2.8, 2.696, 7.4], [1.983, 1.037, 9.553], [6.91, 4.059, 12.602], [6.375, 8.257, 18.207], [9.347, 2.106, 7.439], [7.524, 4.675, 6.191], [9.26, 5.934, 11.051], [7.769, 8.031, 7.52], [3.366, 1.385, 14.353], [6.704, 9.218, 7.55], [0.431, 7.306, 8.683], [7.544, 8.908, 14.54], [3.265, 4.152, 5.316], [8.193, 6.123, 5.806], [9.105, 8.671, 5.28], [10.492, 3.535, 12.74], [4.972, 2.3, 12.184], [9.169, 0.741, 9.615], [6.391, 2.893, 11.6], [9.963, 10.041, 5.592], [0.976, 9.902, 5.073], [5.645, 8.907, 6.365], [2.952, 1.328, 8.265], [5.276, 10.377, 11.077], [1.532, 3.61, 13.21], [4.921, 6.321, 10.68], [1.81, 9.918, 9.882], [9.02, 1.144, 11.219], [4.845, 1.593, 13.676], [10.279, 6.916, 10.142], [2.338, 2.895, 5.844], [7.509, 1.664, 11.582], [3.603, 6.685, 9.772], [6.153, 5.994, 9.63], [3.351, 7.867, 7.439], [0.69, 3.065, 5.711], [9.98, 10.101, 7.215], [4.397, 5.188, 5.954], [4.78, 10.073, 9.612], [5.891, 9.098, 8.946], [4.468, 5.043, 11.519], [5.934, 4.643, 5.751], [2.359, 10.478, 5.688], [3.961, 5.355, 7.522], [3.424, 9.337, 5.266], [2.252, 0.192, 7.32], [2.692, 1.472, 5.094], [4.458, 0.77, 8.528], [8.807, 7.499, 6.413], [10.143, 7.243, 7.276], [4.354, 6.725, 5.339], [0.966, 8.81, 9.02], [8.492, 4.959, 10.058], [6.374, 3.394, 10.036], [9.003, 0.622, 7.996], [7.481, 0.161, 7.566], [1.348, 9.855, 11.416], [4.027, 4.948, 23.498], [5.177, 3.197, 23.923], [8.563, 8.295, 18.198], [6.4, 4.524, 14.46], [0.413, 5.984, 17.176], [5.376, 10.213, 18.541], [10.427, 3.206, 23.927], [1.618, 10.23, 20.263], [4.414, 1.515, 19.307], [3.427, 9.668, 18.432], [2.735, 3.204, 23.874], [3.625, 7.021, 19.225], [5.498, 4.948, 22.109], [6.771, 10.227, 20.141], [3.129, 8.911, 14.918], [5.497, 8.45, 22.106], [10.424, 10.206, 23.922], [1.334, 8.098, 15.17], [7.982, 10.204, 23.872], [8.024, 8.454, 21.915], [5.498, 1.451, 22.104], [1.516, 7.715, 17.324], [2.732, 10.201, 23.869], [1.755, 1.352, 17.7], [1.348, 6.698, 20.244], [2.776, 1.456, 21.914], [1.868, 4.877, 17.922], [2.775, 8.455, 21.91], [7.646, 3.582, 15.787], [5.174, 10.2, 23.919], [5.172, 6.698, 23.922], [6.95, 3.105, 20.185], [5.543, 6.476, 18.884], [1.363, 10.206, 22.396], [2.462, 1.427, 19.641], [8.025, 4.952, 21.917], [10.423, 6.703, 23.923], [4.49, 4.596, 19.48], [7.98, 6.707, 23.872], [10.336, 9.193, 18.685], [6.616, 3.2, 22.397], [7.88, 1.352, 19.791], [1.366, 3.207, 22.398], [5.186, 10.498, 16.614], [6.576, 4.962, 18.03], [8.027, 1.456, 21.916], [6.863, 6.507, 20.272], [7.984, 3.204, 23.874], [2.61, 5.141, 19.778], [4.025, 8.449, 23.495], [9.275, 8.453, 23.5], [5.508, 3.194, 18.418], [6.612, 6.7, 22.398], [9.278, 4.953, 23.501], [2.731, 6.705, 23.865], [4.03, 1.45, 23.498], [1.757, 3.241, 20.217], [10.33, 0.436, 17.465], [6.614, 10.202, 22.397], [0.247, 8.455, 22.11], [4.391, 4.909, 14.574], [6.717, 1.508, 18.102], [9.006, 7.432, 16.425], [1.757, 7.738, 13.037], [9.279, 1.455, 23.501], [1.942, 8.42, 19.238], [0.248, 1.459, 22.111], [2.776, 4.95, 21.912], [1.361, 6.704, 22.394], [0.889, 9.953, 15.955], [5.513, 0.088, 13.641], [0.246, 4.954, 22.108], [1.382, 6.028, 15.344], [9.908, 7.901, 14.159], [9.552, 6.523, 18.661], [8.42, 10.051, 17.283], [3.452, 9.402, 12.636], [9.102, 10.197, 11.975], [10.084, 4.233, 16.605], [4.254, 3.077, 16.959], [2.827, 5.516, 12.925], [7.145, 0.668, 15.62], [7.536, 6.255, 14.548], [10.23, 5.002, 11.98], [8.513, 4.851, 19.685], [2.576, 3.698, 15.802], [6.903, 9.107, 12.244], [9.625, 1.638, 19.003], [3.064, 0.103, 16.237], [10.37, 8.432, 12.13], [5.09, 7.575, 11.731], [5.808, 2.471, 14.613]]}, "structure_after_r2SCAN": {"cell_angstrom": [10.5, 10.5, 29.0], "elements": "O O O O O Si Si Si Si O Si Si O O O O O O O O Si Si O O Si Si O O O O Si O O Si Si O O Si O O Si Si Si Si O Si O O O O O O Si Si O O O Si O O O O O Si O O O O O Si O O Hf O Hf Hf Hf Hf O O O O O O O O O O O Hf O O O O O O O O O O O O O O Hf Hf Hf O O O O O Hf Hf Hf O O O O O Hf Hf Hf Hf Hf Hf O Hf O Hf Hf O O O O O Hf Hf O O Hf O O O O O O O La O O O La La O O La La La O Lu Lu O O", "tags": "01101001111001001110010101100011110000111111101110000111000000000011100122111121112121122122212112121221121221212121121212212222112211112122211211111111111111111111", "positions_angstrom": [[1.5, 6.109, 8.408], [10.198, 2.121, 11.629], [9.74, 3.186, 13.962], [9.453, 1.032, 5.081], [9.769, 1.342, 15.883], [4.208, 8.184, 6.086], [9.647, 2.476, 5.876], [8.624, 7.296, 14.835], [9.465, 2.908, 15.543], [3.335, 9.325, 9.832], [7.101, 4.592, 9.34], [3.072, 6.487, 8.275], [7.533, 4.379, 7.777], [8.601, 6.968, 11.856], [8.498, 3.562, 5.463], [2.8, 2.696, 7.4], [1.98, 1.02, 9.549], [7.0, 3.92, 12.595], [6.631, 7.808, 18.051], [9.347, 2.106, 7.439], [7.524, 4.675, 6.191], [9.325, 5.777, 11.054], [7.769, 8.031, 7.52], [3.549, 1.076, 14.274], [6.704, 9.218, 7.55], [0.423, 7.288, 8.692], [7.74, 8.613, 14.463], [3.265, 4.152, 5.316], [8.193, 6.123, 5.806], [9.105, 8.671, 5.28], [10.641, 3.348, 12.639], [5.086, 2.132, 12.179], [9.205, 0.648, 9.593], [6.482, 2.762, 11.589], [9.963, 10.041, 5.592], [0.976, 9.902, 5.073], [5.645, 8.907, 6.365], [2.952, 1.328, 8.265], [5.312, 10.264, 11.064], [1.686, 3.407, 13.076], [4.922, 6.196, 10.659], [1.815, 9.905, 9.898], [9.095, 1.003, 11.204], [5.035, 1.344, 13.629], [10.285, 6.828, 10.13], [2.338, 2.895, 5.844], [7.604, 1.546, 11.566], [3.631, 6.653, 9.76], [6.178, 5.903, 9.63], [3.351, 7.867, 7.439], [0.69, 3.065, 5.711], [9.98, 10.101, 7.215], [4.397, 5.188, 5.954], [4.783, 10.047, 9.599], [5.877, 9.062, 8.921], [4.475, 4.885, 11.432], [5.934, 4.643, 5.751], [2.359, 10.478, 5.688], [3.961, 5.355, 7.522], [3.424, 9.337, 5.266], [2.252, 0.192, 7.32], [2.692, 1.472, 5.094], [4.458, 0.77, 8.528], [8.807, 7.499, 6.413], [10.143, 7.243, 7.276], [4.354, 6.725, 5.339], [0.935, 8.791, 9.063], [8.532, 4.846, 10.042], [6.438, 3.278, 10.024], [9.003, 0.622, 7.996], [7.481, 0.161, 7.566], [1.4, 9.799, 11.439], [4.345, 4.47, 23.325], [5.495, 2.719, 23.749], [8.819, 7.94, 18.179], [6.599, 4.237, 14.51], [0.659, 5.626, 17.065], [5.681, 9.73, 18.379], [10.745, 2.729, 23.753], [1.926, 9.775, 20.114], [4.73, 1.024, 19.209], [3.721, 9.224, 18.274], [3.053, 2.727, 23.7], [3.908, 6.566, 19.053], [5.815, 4.471, 21.936], [7.12, 9.725, 19.953], [3.329, 8.573, 14.829], [5.814, 7.972, 21.933], [10.741, 9.728, 23.748], [1.514, 7.801, 15.092], [8.299, 9.726, 23.699], [8.341, 7.976, 21.742], [5.816, 0.974, 21.93], [1.756, 7.347, 17.2], [3.05, 9.724, 23.696], [2.007, 0.935, 17.615], [1.637, 6.239, 20.072], [3.094, 0.979, 21.741], [2.117, 4.492, 17.764], [3.092, 7.978, 21.736], [7.896, 3.159, 15.727], [5.492, 9.723, 23.746], [5.49, 6.221, 23.748], [7.2, 2.637, 20.022], [5.814, 6.02, 18.692], [1.68, 9.729, 22.223], [2.787, 0.972, 19.531], [8.343, 4.475, 21.744], [10.741, 6.225, 23.749], [4.774, 4.148, 19.336], [8.298, 6.229, 23.699], [10.617, 8.827, 18.574], [6.933, 2.723, 22.224], [8.156, 0.902, 19.614], [1.683, 2.729, 22.225], [5.463, 10.061, 16.47], [6.78, 4.49, 17.795], [8.345, 0.978, 21.742], [7.141, 6.032, 20.077], [8.302, 2.726, 23.7], [2.899, 4.688, 19.622], [4.342, 7.972, 23.322], [9.593, 7.976, 23.327], [5.735, 2.723, 18.281], [6.929, 6.223, 22.224], [9.596, 4.475, 23.328], [3.048, 6.228, 23.692], [4.348, 0.972, 23.324], [2.068, 2.786, 20.048], [10.585, 0.076, 17.371], [6.931, 9.724, 22.223], [0.564, 7.978, 21.937], [4.599, 4.602, 14.634], [6.966, 1.081, 17.945], [9.253, 7.166, 16.361], [1.882, 7.548, 12.922], [9.596, 0.978, 23.328], [2.248, 7.984, 19.115], [0.566, 0.982, 21.937], [3.094, 4.473, 21.739], [1.678, 6.227, 22.22], [1.113, 9.631, 15.845], [5.707, -0.154, 13.575], [0.564, 4.477, 21.935], [1.579, 5.719, 15.202], [10.083, 7.623, 14.084], [9.792, 6.124, 18.532], [8.649, 9.719, 17.278], [3.519, 9.26, 12.594], [9.169, 10.038, 11.924], [10.366, 3.858, 16.477], [4.395, 2.486, 16.894], [2.978, 5.341, 13.011], [7.404, 0.364, 15.534], [7.742, 5.949, 14.581], [10.323, 4.82, 11.914], [8.774, 4.371, 19.478], [2.758, 3.279, 15.744], [6.991, 8.891, 12.193], [9.872, 1.359, 18.851], [3.347, -0.254, 16.19], [10.483, 8.266, 12.089], [5.132, 7.42, 11.73], [6.002, 2.188, 14.58]]}, "run_times": ["melt and quench of 2 cells with the learned potential PET-MAD, 64 runs (164 atoms): 2,238 to 6,788 s each on 4 vCPUs (AMD EPYC, Intel Xeon).", "r²SCAN relaxation, 128 runs (164 atoms): 142 to 1,430 s each on 16 vCPUs (AMD EPYC, Intel Xeon).", "HSE06 single point, 4 runs (164 atoms): 454 to 847 s each on 16 vCPUs (AMD EPYC, Intel Xeon)."]}